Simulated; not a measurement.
{"formula": "K3PtHS2O6Cl2", "space_group": "Cmc2_1", "property": "band gap under pressure", "method": {"name": "r²SCAN, from cells of slightly less and more volume with the shape and atoms relaxed, at 0 K", "program": "dft", "known_error": "In our tests of r²SCAN on nine mostly stiff crystals without moments, the gap's dE/d ln V was on average 1.0 eV from the measured one and its dE/dP 7 meV per GPa, though a soft crystal's error per GPa can be many times that."}, "notes": ["The slopes leave out spin–orbit coupling, which can change them.", "The remaining notes are on the crystal's structure and ground state.", "In our tests on compounds of Rh, Ir, Pd, Pt or Au with oxygen or a halogen, the gap in r²SCAN was typically 30 to 50% narrower than HSE06's, which may itself be too wide.", "With spin–orbit coupling a gap in r²SCAN is usually too narrow, so it needn't be nearer the real one than the gap without."], "caution": "Some of these results are doubtful; see the notes after them.", "values": {"gap_slope_with_pressure_meV_per_GPa": -19.7, "gap_slope_with_log_volume_eV": 0.38, "least_direct_gap_slope_with_log_volume_eV": 0.34, "hydrostatic_bulk_modulus_GPa": 19.2}, "structure": {"cell": {"a": 15.078, "b": 10.445, "c": 7.046}, "sites": [["K", "4a", 0, 0.1244, 0], ["K", "8b", 0.2211, 0.3582, 0.1835], ["Pt", "4a", 0, 0.2472, 0.5341], ["H", "4a", 0, 0.4883, 0.7551], ["S", "8b", 0.1093, 0.3505, 0.6858], ["Cl", "8b", 0.1107, 0.1188, 0.3779], ["O", "8b", 0.0789, 0.4836, 0.7488], ["O", "8b", 0.131, 0.2746, 0.8572], ["O", "8b", 0.189, 0.3703, 0.5697]], "relaxed_in": "r²SCAN", "starting_structure": "a measured one from the Crystallography Open Database"}, "ground_state": {"method": "r²SCAN", "program": "dft", "energy_above_hull_meV_per_atom": 46, "band_gap_eV": 3.59, "band_gap_with_spin_orbit_eV": 3.42, "magnetic_order": "none"}, "notes_on_the_results": {"notes": ["With 2% less and more volume (steps of 0.02 in ln V), and the shape and atoms relaxed, the pressure changes by +0.40 and −0.36 GPa, which is a bulk modulus of 19.2 GPa. Each 1% of volume changes a by 0.14%, b by 0.54% and c by 0.32%.", "The r²SCAN gap changes by −8 meV when squeezed and by +8 meV when stretched, so dE/d ln V is 0.38 eV and dE/dP is −19.7 meV per GPa.", "The least direct gap changes by −7 meV when squeezed and by +7 meV when stretched, so its dE/d ln V is 0.34 eV and its dE/dP is −17.7 meV per GPa.", "Its elastic constants didn't settle whether the structure is mechanically stable, and these results are for it with its symmetry kept.", "A slope of under 1 eV in the volume is within the method's error, so even its sign is unsure."]}, "run_times": {"this_property": ["r²SCAN relaxation in a fixed cell, 8 runs (30 atoms, 72 k-points): from 19 s (1 step) to 63 s (7 steps) on 16 vCPUs (AMD EPYC), summing to 5.3 min.", "r²SCAN single point with band energies, 3 runs (30 atoms, 24 k-points, bands at 30 k-points): 21 to 23 s each on 16 vCPUs (AMD EPYC), summing to 65 s.", "Together these used 1.7 vCPU-hours."]}}